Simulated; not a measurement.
{"formula": "Mg2Pd4Pt2B", "space_group": "I4/mmm", "property": "electric field gradients and quadrupole couplings", "method": {"name": "r²SCAN", "program": "our DFT code", "known_error": "These runs use's own PAW data, which differ from the ground state's."}, "notes": ["The gradients are for atoms at rest. Vzz is the tensor's principal value of largest size. A coupling is the size of eQVzz/h, for the isotope's tabulated quadrupole moment Q (Stone, IAEA, INDC(NDS)-0833, 2021).", "Spin–orbit coupling is left out, which can move the gradients at and beside Pt. In our tests it moved some heavy elements' by next to nothing, and Bi's in Bi₂Se₃ by over half.", "We haven't compared a gradient at Pt with measurement, so the known error doesn't cover it."], "caution": "Some of these results are doubtful; see the notes after them.", "structure": {"cell": {"a": 5.733, "c": 7.978}, "sites": [["Mg", "4d", 0, 0.5, 0.25], ["Pd", "8h", 0.257, 0.257, 0], ["Pt", "4e", 0, 0, 0.2569], ["B", "2a", 0, 0, 0]], "relaxed_in": "r²SCAN", "starting_structure": "a calculated one from the Alexandria database"}, "values": {"sites": {"Mg": {"Vzz_1e21_V_per_m2": 0.3, "asymmetry": 0.0, "isotope": "25Mg", "quadrupole_coupling_size_MHz": 1.46, "highest_NQR_line_MHz": 0.438}, "Pd": {"Vzz_1e21_V_per_m2": -2.52, "asymmetry": 0.35, "isotope": "105Pd", "quadrupole_coupling_size_MHz": 40.1, "highest_NQR_line_MHz": 11.8}, "Pt": {"Vzz_1e21_V_per_m2": -11.8, "asymmetry": 0.0, "Vzz_axis": "along c (towards a neighbouring B)"}, "B": {"Vzz_1e21_V_per_m2": -0.52, "asymmetry": 0.0, "isotope": "11B", "quadrupole_coupling_size_MHz": 0.514, "highest_NQR_line_MHz": 0.257}}}, "ground_state": {"method": "r²SCAN", "program": "our DFT code", "energy_above_hull_meV_per_atom": 0, "magnetic_order": "none"}, "notes_on_the_results": {"notes": ["By Löwdin's projections in our DFT code, Pt's d orbitals hold 9.14 electrons, and dxy + dx²−y² − (dxz + dyz)/2 − dz² is +0.29, with z along the axis of Vzz. These counts move charge from anions to cations, so they compare only between sites with like neighbours, and to about 0.03 electron. A positive imbalance makes Vzz more positive, but uneven p orbitals, which aren't counted, often outweigh it.", "The gradient at Pd and Pt is what is left of large parts that cancel. In our repeats of gradients over 0.3 × 10²¹ V/m² that passed our other checks, our DFT code's and VASP's sizes differed by over a quarter at 3 of 36 sites of Pd.", "At Mg, Pd and B, a coarser mesh of k-points may change the gradient by up to a quarter, or by 0.04 × 10²¹ V/m² where it is small."]}, "run_times": {"this_property": ["Our DFT code, r²SCAN single point with electric field gradients (9 atoms, 15×15×15 k-mesh): 84 s on 4 vCPUs (Intel Xeon).", "Our DFT code, r²SCAN single point with electric field gradients on a coarser k-mesh as a check (9 atoms, 11×11×11 k-mesh): 67 s on 4 vCPUs (Intel Xeon).", "Our DFT code, r²SCAN single point (9 atoms, 9×9×9 k-mesh): 21 s on 4 vCPUs (AMD EPYC).", "Together these used 11 vCPU-minutes."]}}